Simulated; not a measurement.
{"formula": "C", "space_group": "P6_3/mmc", "property": "the elastic constants, and the bulk, shear and Young's moduli", "method": {"name": "small strains, starting from the crystal as relaxed in OFR2", "program": "VASP 6.6.1", "run_in": "OFR2", "as_run": ["VASP strained the relaxed crystal, in OFR2."], "by_quantity": ["bulk modulus: OFR2, Hill's mean"], "in_general": "The cell is strained slightly along each independent direction, its atoms are relaxed, and the elastic constants are read from the stresses, in the ground state's own method and magnetic order. The moduli are Hill's means for a dense polycrystal at 0 K. They say how a perfect crystal gives at first, and nothing of when it yields or breaks. Our DFT code, VASP or ABINIT gives the forces and stresses, and our own scripts fit the constants to them. Outside our DFT code they also relax the atoms, and they correct VASP's stress for its cutoff."}, "notes": ["VASP strained the relaxed crystal, in OFR2."], "caution": "Some of these results are doubtful; see the notes after them.", "structure": {"cell": {"a": 2.468, "c": 6.745}, "sites": [["C", "2b", 0, 0, 0.25], ["C", "2c", "1/3", "2/3", 0.25]], "relaxed_in": "OFR2", "starting_structure": "a measured one from the Crystallography Open Database"}, "values": {"bulk_modulus_in_GPa": 145, "shear_modulus_in_GPa": 113, "Young's_modulus_in_GPa": 269}, "notes_on_the_results": {"notes": ["Elastic constants in GPa (atoms relaxed under strains of about 1%, x along a and y in the plane of a and b): C₁₁ = 1033, C₁₂ = 178, C₁₃ = −27.9, C₃₃ = 35.5, C₄₄ = 2.9.", "A polycrystal, by Hill's mean: bulk modulus 145 GPa, shear modulus 113 GPa, Young's modulus 269 GPa, Poisson's ratio 0.19. The crystal is so anisotropic that the mean is only a rough guide, since Reuss's and Voigt's bounds put the bulk modulus between 29.8 and 261 GPa and the shear modulus between 6.9 and 218 GPa."]}, "run_times": {"this_calculation": ["The learned potential PET-OMat, finite-difference Hessian to precondition DFT's relaxation, 5 runs (4 atoms): 1 to 9 s each on 4 vCPUs (AMD EPYC), summing to 21 s.", "VASP, OFR2 relaxation in a fixed cell for the elastic constants, 3 runs (4 atoms, 9,900 k-points, 1 step): 32 to 63 s each on 16 vCPUs, summing to 2.4 min.", "VASP, OFR2 relaxation in a fixed cell for the elastic constants, 2 runs (4 atoms, 9,900 k-points): 9.3 min (5 steps) and 33 min (23 steps) on 32 vCPUs (AMD EPYC).", "VASP, OFR2 single point for the elastic constants (4 atoms, 9,900 k-points): 95 s on 4 vCPUs (AMD EPYC).", "Together these used 23 vCPU-hours."]}}